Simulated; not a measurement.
{"formula": "Rb2CuP", "space_group": "Cmcm", "property": "orbital make-up of the electronic states", "method": {"name": "r²SCAN+rVV10, with Löwdin's projections of the states", "program": "our DFT code", "known_error": "In our tests on 61 crystals, our DFT code and VASP agreed within 0.05 eV on a centre and 1 point on a share nine times in ten, but another choice of orbitals often changes a share by 10 to 60% of itself, and typically moves a centre by 0.1 eV, or by 0.3 for an early metal's d and 0.7 for a metal's p."}, "notes": ["Our DFT code projects the states on free atoms' orbitals, made orthogonal by Löwdin's method, and our own script averages over energy, so counts and shares are approximate.", "A shell's centre is the mean energy of the middle 80% of its filled states, over all its element's atoms, and its marks are the means around their 10% and 90% points. Its count includes its share of the bonds, so a formally empty shell has one too.", "Energies are from the valence-band top, and states are counted down to −12 eV, or −17 for Rb 4p and P 3p. A shell may have gaps between its marks, so its centre is a mean and needn't be a level. Weight in a distant band can pull a mark far out, and the centre too.", "The shares of the highest filled and the lowest empty state are means over any states that are degenerate with them. Those within 0.3 eV can differ, since a flatter band nearby can outweigh that state.", "These states are calculated without spin–orbit coupling, which would split Rb 4p.", "The remaining notes are on the crystal's structure and ground state.", "The gap in r²SCAN+rVV10 is typically 20 to 30% too narrow, by our tests."], "caution": "Some of these results are doubtful; see the notes after them.", "values": {"filled_shells": {"Rb 4p": {"electrons_per_atom": 6.0, "centre_eV": -12.44, "lower_mark_eV": -12.9, "upper_mark_eV": -12.0}, "Cu 3d": {"electrons_per_atom": 9.8, "centre_eV": -2.18, "lower_mark_eV": -3.1, "upper_mark_eV": -1.3}, "P 3p": {"electrons_per_atom": 4.7, "centre_eV": -1.72, "lower_mark_eV": -3.6, "upper_mark_eV": -0.3}}, "shares_within_0.3_eV_of_the_valence_band_top_percent": {"P 3p": 62, "Cu 3d": 24, "the rest": 13}, "shares_within_0.3_eV_of_the_conduction_band_bottom_percent": {"P 3p": 6, "Cu 3d": 1, "the rest": 93}, "shares_of_the_highest_filled_state_percent": {"P 3p": 64, "Cu 3d": 24, "the rest": 12}, "shares_of_the_lowest_empty_state_percent": {"P 3p": 3, "the rest": 97}}, "structure": {"cell": {"a": 10.296, "b": 7.468, "c": 5.913}, "sites": [["Rb", "8g", 0.1677, 0.354, 0.25], ["Cu", "4a", 0, 0, 0], ["P", "4c", 0, 0.7774, 0.25]], "relaxed_in": "r²SCAN+rVV10", "starting_structure": "a calculated one, made by putting other elements into a structure from the Materials Project or the Crystallography Open Database and relaxing it with the learned potential PET-OMat"}, "ground_state": {"method": "r²SCAN+rVV10", "program": "our DFT code", "energy_above_hull_meV_per_atom": 0, "magnetic_order": "none"}, "notes_on_the_results": {"notes": ["The highest energy at which Rb 4p holds most of the states is −11.98 eV, and the next band begins 1.95 eV above that.", "The rest of the states lies in shells that aren't named, such as most elements' outer s, or in no orbital, as between the atoms. At the conduction-band bottom it is so large that the named shells are a poor description. Most metals' empty p shells aren't projected on, so their neighbours' counts and shares take in part of that weight."]}, "run_times": {"this_property": ["Our DFT code, r²SCAN+rVV10 single point with density of states (8 atoms, 80 k-points, 810-point k-mesh for the density of states): 18 s on 16 vCPUs (Intel Xeon)."]}}